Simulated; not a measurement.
{"title": "A matched pair for the selective deposition of Ru: Ru(EtCp)₂, with hexyne as the inhibitor, on Ru(0001) and on SiOCH", "precursor": "Ru(EtCp)₂ [bis(ethylcyclopentadienyl)ruthenium]", "inhibitor": "hexyne [3-hexyne]", "co-reactant": "H₂ [hydrogen]", "series": ["Selective deposition: Ru(EtCp)₂ [bis(ethylcyclopentadienyl)ruthenium], after hexyne [3-hexyne], on two surfaces. The first is each member in turn, and the second is methylated amorphous SiO₂ (a model of SiOCH), with 2.8 Si–CH₃ and 1.4 OH per nm²", "Selective deposition: each precursor, after hexyne [3-hexyne], on two surfaces. The first is bare Ru(0001), and the second is methylated amorphous SiO₂ (a model of SiOCH), with 2.8 Si–CH₃ and 1.4 OH per nm²", "Selective deposition: Ru(EtCp)₂ [bis(ethylcyclopentadienyl)ruthenium], after each inhibitor, on two surfaces. The first is bare Ru(0001), and the second is methylated amorphous SiO₂ (a model of SiOCH), with 2.8 Si–CH₃ and 1.4 OH per nm²", "Selective deposition: Ru(EtCp)₂ [bis(ethylcyclopentadienyl)ruthenium], after hexyne [3-hexyne], on two surfaces. The first is bare Ru(0001), and the second is each member in turn"], "method": "Plane-wave PAW DFT, on periodic slabs. Learned potentials quenched any glass and proposed the poses and paths, and r²SCAN+rVV10 refined the lowest, so it gives the structures, bond lengths and charges. The other functionals' energies are single points on those structures, with hybrids only where the slab has a gap. A lower pose or path may exist, and only a few sorts of first reaction were searched. On a layer those were up to three sorts at what is left of the surface, and one attack on the inhibitor.", "known_errors": "Such calculations failed our test of whether they predict a measured selectivity. A kinetic rule, which we fixed beforehand, turned their energies into a call of growth on one surface, on the other, or with no selectivity. It was right for 22 of 50 published cases (44%), where always saying “no selectivity” is right for 25. Of the 25 selective cases it got 6 and had 3 backwards, and it called 9 of the other 25 selective. Where all the functionals agreed it was right for 19 of 38. On 24 further cases it got 11, as does that same guess. This tests the slabs, the energies and that rule together, and says nothing of any one energy's accuracy. The simpler comparisons of rates that are given here weren't tested themselves, and neither they nor the methods' agreement should be read as a forecast of whether or where a film grows. Each surface is one small, ideal patch, which is taken to stay as it is. A rate is that of the most reactive site that was found, however scarce, so a face with few such sites can seem as reactive as one with many. Steps, grain boundaries, dirt, later reactions, the precursor's decomposition in the gas and the growth of nuclei are left out, so a ratio of first steps' rates isn't a film's selectivity. This method's transition states missed our check against measurements: r²SCAN+rVV10 put 18 of 19, mostly of small molecules on silicon and metals, lower against the gas than experiments do, and was off by 0.38 eV on average (76% of their mean size, or 3.7 decades in a rate at 250 °C), and rev-vdW-DF2 by 0.30 eV (59%). A second check judged r²SCAN+rVV10's mean errors by pass marks that we fixed beforehand. Its measurements are mostly of small molecules, and its desorptions mostly of weakly bound ones, near 200 K. The 55 free-energy barriers to desorption from metals were 22% off, mostly too high, which passes, but is no better than guessing one value for all (rev-vdW-DF2 was 30% off, mostly too low, and misses). Without Au and Ag r²SCAN+rVV10's error is 32%, which would miss. The 31 on bare oxides and graphite were 18% off, which passes (rev-vdW-DF2 was 29% off, and misses). The 20 prefactors of desorption were 1.5 decades off, mostly too high, which only just passes, but is no better than guessing one value for all. The 16 free-energy barriers to a first reaction on metals were 26% off, mostly too low, which misses (rev-vdW-DF2 was 26% off, mostly too low, and misses). The 14 free-energy barriers to a layer's decomposition on metals were 51% off, mostly too high, which misses, and is no better than guessing one value for all (rev-vdW-DF2 was 50% off, and misses). The worst was four times too high, in a perfect layer that left its fragments no free site, and 3 more layers gave no value. The 10 chances that a precursor reacts at a collision were 4.2 decades off, too high in 8, which misses, and is no better than guessing one value for all (rev-vdW-DF2 was 4.0 decades off, too high in 8, and misses). About half of those references are our estimates from the dose that saturates a face, whereas the calculation is for its best site. The 12 chances that H₂ or CH₄ reacts at a collision with a metal were 1.6 decades off, too high in 12, which passes (rev-vdW-DF2 was 1.0 decades off, too high in 10, and passes). The 43 full layers' densities were 27% off, which misses. On metals the outcome was right for 42 of 43 molecules that react on heating, and 18 of 27 that leave whole, which misses. Another 5 of its slowest cases hadn't ended. No rate was checked for a precursor of Mo, Ru or Hf, on a native oxide, or for any precursor on a layer. The SiOCH slab may not be in its lowest form. ", "definitions": "Energies are electronic ones, in eV, with no zero-point term. A binding energy, a top and a reaction energy count from the surface and the molecule apart, and are negative where they lie lower. A reaction's top is its highest saddle, or what stands in for one, and its products may lie higher still. Its barrier is that top above the whole molecule's bound state, as it's given. No barrier was searched between that state and the gas or a path's start, so the desorption barrier is taken as the binding's size. A reaction's values are those of the site where its path was followed, and its product may lie lower at another. A table of the fastest reaction's rates takes each method's own fastest at each temperature. But on a layer each reaction's way in from the gas was followed too, and gives the top where it's the harder step. A layer's loss counts from the intact layer, with any co-reactant apart. It's that of one of the better-held molecules, so a weaker one may go sooner, and the last ones later. A method that has no value for it is given r²SCAN+rVV10's in the fates. Those and the uptakes are a freshly dosed layer's, before any co-reactant. A star marks what is bound to the surface, and ·H a molecule or ligand that has taken up a hydrogen.", "rates": {"about": "Rates are by transition-state theory, from each named method's energies on r²SCAN+rVV10's structures, with a value for each temperature. The spread is the range of the methods' logarithms. rev-vdW-DF2 and optB88-vdW are close kin, so their agreement shows little. Gases are ideal, with their translation, rigid rotation, symmetry number and spin. Calculated vibrations are r²SCAN+rVV10's harmonic ones, of the whole molecule and of the surface's light atoms that it engages. A small imaginary one counts as real, and any under 50 cm⁻¹ is raised to that. Estimated vibrations come from a rule of ours, which turns a gas's rigid motions into soft vibrations and is fitted to calculated ones, so their prefactors are only typical ones. On 919 calculated states, most of them outside that fit, it misses the free energy's thermal part by 12% on average (about 13-fold in a rate at 280 °C), and by far more with bulky ligands, so it's shifted to match a like calculated state where there is one. For a bulky precursor that is bonded or reacting on an insulator's layer, that shift instead comes from fits of ours to how tightly its structure is held, made on about 4,000 calculated states. With each face left out in turn, they miss those states' thermal part by 5% on average (about threefold in a rate at 250 °C). They're less sure in the most crowded states, and at a top that is no saddle. On a conductor's layer the same fits are used, and are less sure, since they were made on insulators. They're corrected there by half of their mean miss on the clean face, for that precursor or else for others. Every site is taken to cover 0.2 nm², to match the calculated one, to ignore its neighbours and to trap each molecule that strikes it while it's empty. Desorption follows from that by detailed balance. “At once” marks a constant over kT/h, about 10¹³ s⁻¹, where this theory fails and no spread is given. A reaction's rate is how fast an unreacted site is converted for good, if that were its only reaction. A product can fall back until its by-product leaves, or until a further step uses it up, which is assumed to take a second. Only the time that a site spends unreacted is counted, so a rate can exceed that step's. A layer's group that leaves as a molecule counts as lost only once it's in the gas. An H atom that splits off an arriving molecule on a metal is assumed not to return. The rate includes the wait for a molecule, so it can't exceed the collisions, and methods that all reach that limit may still differ on the barrier. Tunnelling, other conformers and a weakly bound molecule's free gliding are left out, so the spread isn't the whole error. These are single steps on an ideal face, and not rates of growth.", "celsius": [150, 250, 350], "pressures_Pa": {"precursor": 10, "inhibitor": 100, "co-reactant": 100}}, "surfaces": {"Ru(0001)": {"is": "bare Ru(0001)", "work_function_eV": {"r²SCAN+rVV10": 5.15}}, "SiOCH": {"is": "methylated amorphous SiO₂ (a model of SiOCH), with 2.8 Si–CH₃ and 1.4 OH per nm²", "note": "This is one patch of 1.5 nm² of one glass, whose sites differ from each other and from other patches'. It has strained small rings, and hollows about 5 Å deep. Its methyls are all on top, where a real low-k film also has them inside, and often pores.", "slab's_band_edges_from_the_vacuum_eV": {"r²SCAN+rVV10": {"highest_filled": -7.73, "lowest_empty": -1.43}, "HSE06-D3(BJ)": {"highest_filled": -8.57, "lowest_empty": -1.24}}}}, "precursor_on_the_clean_surfaces": {"Ru(0001)": {"cell": "1.01 nm², 64 atoms before the gas, 3×3 k-points and 510 eV", "doubts": ["Some of these results are doubtful; see the notes after them."], "whole_molecule": {"shortest_distances_Å": {"its Ru to the face's Ru": 2.56, "its C to the face's Ru": 2.14}, "its_most_stretched_bond": "Ru–C, by 114%", "bader_charge_of_the_bound_molecule_e": -0.38, "binding_energy_eV": {"r²SCAN+rVV10": -3.15, "rev-vdW-DF2": -2.7, "optB88-vdW": -2.62, "spread": "0.53 eV (17%)"}, "vibrations": "calculated", "desorption": {"log10_prefactor_per_second_at_250_C": 18.1, "log10_rate_constant_per_second": {"r²SCAN+rVV10": [-20.3, -13.0, -8.0], "rev-vdW-DF2": [-15.0, -8.6, -4.3], "optB88-vdW": [-14.0, -7.9, -3.7], "spread": [6.3, 5.1, 4.3]}}}, "fastest_reaction_by_r²SCAN+rVV10_at_250_C": {"equation": "Ru(EtCp)₂ → C₁₄H₁₇Ru* + H*, by C–H scission", "doubts": ["Its top is the highest structure on the lowest way through all that DFT's search calculated, and may be no true saddle.", "Some of these results are doubtful; see the notes after them."], "sort": "scission of one of its C–H bonds", "lengths_at_its_top_Å": {"C–H, parting": 1.44}, "bader_charge_of_the_gas's_atoms_at_its_end_e": -0.59, "barrier_eV": {"r²SCAN+rVV10": 0.21, "rev-vdW-DF2": 0.18, "optB88-vdW": 0.22, "spread": "0.04 eV (19%)"}, "reaction_energy_eV": {"r²SCAN+rVV10": -3.94, "rev-vdW-DF2": -3.44, "optB88-vdW": -3.31, "spread": "0.63 eV (16%)"}, "vibrations": "calculated", "log10_prefactor_per_second_at_250_C": 13.0, "notes_on_the_results": {"doubts": ["An approximate top stands in for its transition state, so its rate is rough.", "On its path the molecule comes near its periodic image, so the values include that contact."]}}, "log10_rate_of_the_fastest_reaction_per_site_per_second": {"r²SCAN+rVV10": [4.2, 4.1, 4.1], "rev-vdW-DF2": [4.2, 4.1, 4.1], "optB88-vdW": [4.2, 4.1, 4.1], "spread": [0.0, 0.0, 0.0]}, "other_reactions": [{"equation": "Ru(EtCp)₂ → Ru(EtCp)* + EtCp*", "no_result": "DFT followed it, but its top, its product or its rate was unsound, so its values are left out. As calculated it wasn't clearly faster than those that are given, though it might be."}], "notes_on_the_results": {"doubts": ["The bound molecule comes within 2.3 Å of its periodic image, so its energy includes that contact.", "The bound molecule has a bond far longer than in the gas (Ru–C, by 114%), so it's only loosely called whole. Its binding, and the barriers that count from it, are those of a molecule that has already opened or partly come apart."]}}, "SiOCH": {"cell": "1.45 nm², 109 atoms before the gas, 1×1 k-points and 540 eV", "whole_molecule": {"shortest_distances_Å": {"its C to the face's H": 2.1}, "bader_charge_of_the_bound_molecule_e": 0.03, "binding_energy_eV": {"r²SCAN+rVV10": -0.84, "rev-vdW-DF2": -0.77, "optB88-vdW": -1.1, "HSE06-D3(BJ)": -0.97, "ωB97M-V": -0.9, "spread": "0.33 eV (39%)"}, "vibrations": "calculated", "desorption": {"log10_prefactor_per_second_at_250_C": 17.3, "log10_rate_constant_per_second": {"r²SCAN+rVV10": [8.6, 10.3, 11.4], "rev-vdW-DF2": [9.3, 10.9, 11.9], "optB88-vdW": [5.5, 7.8, 9.3], "HSE06-D3(BJ)": [7.0, 9.0, 10.3], "ωB97M-V": [7.8, 9.6, 10.8], "spread": [3.8, 3.1, 2.6]}}}, "fastest_reaction_by_r²SCAN+rVV10_at_250_C": {"equation": "O–H* + Ru(EtCp)₂ → O–Ru(EtCp)* + EtCpH", "doubts": ["Some of these results are doubtful; see the notes after them."], "sort": "exchange of its EtCp with the face's O–H", "lengths_at_its_top_Å": {"O–H, parting": 1.24, "H–C, forming": 1.35, "Ru–O, forming": 2.17}, "barrier_eV": {"r²SCAN+rVV10": 2.02, "rev-vdW-DF2": 1.98, "optB88-vdW": 1.91, "HSE06-D3(BJ)": 2.21, "ωB97M-V": 2.35, "spread": "0.44 eV (22%)"}, "reaction_energy_with_the_by_product_in_the_gas_eV": {"r²SCAN+rVV10": 1.98, "rev-vdW-DF2": 1.89, "optB88-vdW": 1.57, "HSE06-D3(BJ)": 1.96, "ωB97M-V": 2.02, "spread": "0.45 eV (23%)"}, "desorption_barrier_of_the_by_product_eV": {"r²SCAN+rVV10": 1.73, "rev-vdW-DF2": 1.62, "optB88-vdW": 1.71, "HSE06-D3(BJ)": 1.57, "ωB97M-V": 1.57, "spread": "0.16 eV (9%)"}, "vibrations": "calculated", "log10_prefactor_per_second_at_250_C": 12.2, "notes_on_the_results": {"doubts": ["A stretch of its way has no located saddle, and a higher one may lie there."]}}, "log10_rate_of_the_fastest_reaction_per_site_per_second": {"r²SCAN+rVV10": [-18.6, -14.5, -11.5], "rev-vdW-DF2": [-17.8, -13.6, -10.9], "optB88-vdW": [-13.9, -10.6, -8.3], "HSE06-D3(BJ)": [-18.7, -14.3, -11.4], "ωB97M-V": [-19.5, -15.1, -12.5], "spread": [5.6, 4.5, 4.2]}}}, "inhibitor_on_the_clean_surfaces": {"Ru(0001)": {"cell": "1.01 nm², 64 atoms before the gas, 3×3 k-points and 510 eV", "whole_molecule": {"shortest_distances_Å": {"its C to the face's Ru": 2.1}, "its_most_stretched_bond": "C–C, by 18%", "bader_charge_of_the_bound_molecule_e": -0.62, "binding_energy_eV": {"r²SCAN+rVV10": -3.57, "rev-vdW-DF2": -3.21, "optB88-vdW": -3.04, "spread": "0.53 eV (15%)"}, "vibrations": "calculated", "desorption": {"log10_prefactor_per_second_at_250_C": 18.8, "log10_rate_constant_per_second": {"r²SCAN+rVV10": [-23.7, -15.5, -10.0], "rev-vdW-DF2": [-19.3, -12.0, -7.1], "optB88-vdW": [-17.3, -10.4, -5.7], "spread": [6.4, 5.1, 4.3]}}}, "fastest_reaction_by_r²SCAN+rVV10_at_250_C": {"equation": "hexyne → C₆H₉* + H*, by C–H scission", "doubts": ["Some of these results are doubtful; see the notes after them."], "sort": "scission of one of its C–H bonds", "lengths_at_its_top_Å": {"C–H, parting": 1.59}, "bader_charge_of_the_gas's_atoms_at_its_end_e": -0.98, "barrier_eV": {"r²SCAN+rVV10": 0.36, "rev-vdW-DF2": 0.35, "optB88-vdW": 0.42, "spread": "0.07 eV (19%)"}, "top_eV": {"r²SCAN+rVV10": -3.21, "rev-vdW-DF2": -2.86, "optB88-vdW": -2.62, "spread": "0.59 eV (18%)"}, "reaction_energy_eV": {"r²SCAN+rVV10": -3.83, "rev-vdW-DF2": -3.44, "optB88-vdW": -3.21, "spread": "0.62 eV (16%)"}, "vibrations": "calculated", "log10_prefactor_per_second_at_250_C": 13.2, "notes_on_the_results": {"doubts": ["By r²SCAN+rVV10 at 250 °C its H could return within a second, so its rate holds only if that H is carried off.", "Its reaction energy is that of a lower form of the product, to which no way was calculated."]}}, "log10_rate_of_the_fastest_reaction_per_site_per_second": {"r²SCAN+rVV10": [5.5, 5.4, 5.4], "rev-vdW-DF2": [5.5, 5.4, 5.4], "optB88-vdW": [5.5, 5.4, 5.4], "spread": [0.0, 0.0, 0.0]}}}, "inhibitor_layers": {"Ru(0001)": {"form": "a layer of C₆H₉ from hexyne, held by C–Ru bonds (hexyne → C₆H₉* + ½ H₂)", "molecules_in_the_cell": 5, "molecules_per_nm2": 3.2, "height_Å": 4.8, "bonds_to_the_face": {"C–Ru": {"for_each_molecule": 6.4, "mean_Å": 2.18}}, "share_of_the_face_hidden_from_above": 0.94, "widest_opening_from_above_Å": 0.9, "widest_opening_with_one_missing_Å": 1.8, "energy_of_adding_the_first_eV": {"r²SCAN+rVV10": -3.16, "rev-vdW-DF2": -2.88, "optB88-vdW": -2.71, "spread": "0.45 eV (14%)"}, "loss_by_H₂": {"equation": "C₆H₉* + H₂ → hexyne + H*", "doubts": ["Some of these results are doubtful; see the notes after them."], "note": "Its top isn't given, as no sound one was located.", "reaction_energy_with_the_by_product_in_the_gas_eV": {"r²SCAN+rVV10": 1.73, "rev-vdW-DF2": 1.53, "optB88-vdW": 1.47, "spread": "0.26 eV (15%)"}, "vibrations": "calculated", "log10_rate_per_molecule_per_second": {"r²SCAN+rVV10": [-13.5, -7.6, -4.6], "rev-vdW-DF2": [-9.5, -5.5, -3.0], "optB88-vdW": [-8.5, -4.9, -2.5], "spread": [5.0, 2.7, 2.1]}, "notes_on_the_results": {"doubts": ["One of its bonds parts where no saddle was located, so its saddle is that of another stage.", "The layer is crowded, in that its weakest molecule gains 1.7 eV less than a lone one in r²SCAN+rVV10. Any one molecule's loss can relieve that, so a fast loss may only thin the layer."]}}}, "SiOCH": {"no_layer": "No layer was built, since by r²SCAN+rVV10 the whole molecule leaves within a second even at 100 °C, and no reaction that was found would leave a lasting product within an hour at 1 kPa and up to 400 °C."}}, "precursor_on_a_full_layer": {"Ru(0001)": {"cell": "1.57 nm², with 175 atoms in the slab and its layer, 2×2 k-points and a cutoff of 510 eV", "not_searched": ["No attack on the inhibitor was searched, since none of the usual sorts suits it and this precursor.", "The clean face's reaction Ru(EtCp)₂ → Ru(EtCp)* + EtCp* wasn't searched here."], "whole_molecule": {"shortest_distances_Å": {"its H to an inhibitor's H": 2.15}, "height_of_its_Ru_above_the_undisturbed_layer's_highest_heavy_atom_Å": 2.7, "bader_charge_of_the_bound_molecule_e": 0.01, "binding_energy_eV": {"r²SCAN+rVV10": -0.77, "rev-vdW-DF2": -0.66, "optB88-vdW": -0.92, "spread": "0.26 eV (34%)"}, "vibrations": "estimated", "desorption": {"log10_prefactor_per_second_at_250_C": 18.2, "log10_rate_constant_per_second": {"r²SCAN+rVV10": [10.4, 11.9, 12.9], "rev-vdW-DF2": [11.7, 12.9, "at once"], "optB88-vdW": [8.6, 10.4, 11.7], "spread": [3.1, 2.5, null]}}}, "fastest_reaction_by_r²SCAN+rVV10_at_250_C": {"equation": "Ru(EtCp)₂ → C₁₄H₁₇Ru* + H*, by C–H scission", "doubts": ["Some of these results are doubtful; see the notes after them."], "sort": "scission of one of its C–H bonds", "lengths_at_its_top_Å": {"C–H, parting": 1.52}, "barrier_eV": {"r²SCAN+rVV10": 1.98, "rev-vdW-DF2": 2.14, "optB88-vdW": 2.18, "spread": "0.20 eV (10%)"}, "top_eV": {"r²SCAN+rVV10": 1.21, "rev-vdW-DF2": 1.48, "optB88-vdW": 1.26, "spread": "0.27 eV (22%)"}, "reaction_energy_eV": {"r²SCAN+rVV10": 0.69, "rev-vdW-DF2": 1.02, "optB88-vdW": 0.8, "spread": "0.33 eV (48%)"}, "vibrations": "estimated", "log10_prefactor_per_second_at_250_C": 12.6, "notes_on_the_results": {"doubts": ["By r²SCAN+rVV10 at 250 °C its H could return within a second, so its rate holds only if that H is carried off.", "Its saddle wasn't followed down to the reactants and the products."]}}, "log10_rate_of_the_fastest_reaction_per_site_per_second": {"r²SCAN+rVV10": [-14.7, -12.2, -10.5], "rev-vdW-DF2": [-17.8, -14.8, -12.7], "optB88-vdW": [-15.3, -12.7, -10.9], "spread": [3.1, 2.6, 2.2]}}}, "precursor_on_a_layer_with_one_molecule_missing": {"Ru(0001)": {"cell": "1.57 nm², with 160 atoms in the slab and its layer, 2×2 k-points and a cutoff of 510 eV", "not_searched": ["No attack on the inhibitor was searched, since none of the usual sorts suits it and this precursor.", "The clean face's reaction Ru(EtCp)₂ → Ru(EtCp)* + EtCp* wasn't searched here."], "whole_molecule": {"shortest_distances_Å": {"its H to an inhibitor's H": 2.1}, "height_of_its_Ru_above_the_undisturbed_layer's_highest_heavy_atom_Å": 3.0, "bader_charge_of_the_bound_molecule_e": 0.01, "binding_energy_eV": {"r²SCAN+rVV10": -0.76, "rev-vdW-DF2": -0.66, "optB88-vdW": -0.93, "spread": "0.27 eV (36%)"}, "vibrations": "estimated", "desorption": {"log10_prefactor_per_second_at_250_C": 18.2, "log10_rate_constant_per_second": {"r²SCAN+rVV10": [10.5, 12.0, 13.0], "rev-vdW-DF2": [11.7, 13.0, "at once"], "optB88-vdW": [8.5, 10.3, 11.6], "spread": [3.2, 2.7, null]}}}, "fastest_reaction_by_r²SCAN+rVV10_at_250_C": {"equation": "Ru(EtCp)₂ → C₁₄H₁₇Ru* + H*, by C–H scission", "doubts": ["Some of these results are doubtful; see the notes after them."], "sort": "scission of one of its C–H bonds", "lengths_at_its_top_Å": {"C–H, parting": 1.55}, "barrier_eV": {"r²SCAN+rVV10": 0.94, "rev-vdW-DF2": 1.08, "optB88-vdW": 1.21, "spread": "0.27 eV (29%)"}, "top_eV": {"r²SCAN+rVV10": 0.17, "rev-vdW-DF2": 0.42, "optB88-vdW": 0.28, "spread": "0.25 eV (147%)"}, "reaction_energy_eV": {"r²SCAN+rVV10": -0.44, "rev-vdW-DF2": -0.18, "optB88-vdW": -0.35, "spread": "0.26 eV (59%)"}, "vibrations": "estimated", "log10_prefactor_per_second_at_250_C": 12.7, "notes_on_the_results": {"doubts": ["By r²SCAN+rVV10 at 250 °C its H could return within a second, so its rate holds only if that H is carried off."]}}, "log10_rate_of_the_fastest_reaction_per_site_per_second": {"r²SCAN+rVV10": [-2.3, -2.2, -2.1], "rev-vdW-DF2": [-5.2, -4.5, -4.0], "optB88-vdW": [-3.5, -3.2, -2.9], "spread": [2.9, 2.3, 1.9]}}}, "comparison": {"about": "These are calculated steps on ideal slabs, and no forecast of whether or where a film grows, even where the methods agree. A rule that we built on such steps called 22 of 50 published cases of selective deposition rightly (44%), where always saying “no selectivity” gets 25. What follows comes from the same states as the rates above. The precursor's uptake is how often an empty site gains it for at least a second. Where the bound molecule stays that long, every collision is assumed to count, less any that a calculated saddle before that state turns back. Otherwise it's the collisions times the chance of its likeliest reaction that leaves its central atom there. It has a range where a product can fall back or carry that atom off, or where the whole molecule, if it ignored its neighbours, would fill most sites but leaves within a second, as the further step that uses that state up takes a second or no time. Where r²SCAN+rVV10 has a by-product leave within that second, its calculated exit is the further step, and gives no range. By our own criterion the inhibitor stays where a lone molecule takes the layer's form within 100 s at 100 Pa, and then can't return to the gas within a second. A form that loses an H to a metal, or an acidic one to a bare metallic nitride's N or a metal's adsorbed O (whose hop to the metal is assumed), stays instead unless it's over 0.2 eV uphill in free energy, with that H adsorbed or gone as H₂ at 0.1 Pa, and always where we lack the H's energy. The layer is then taken to be complete, unless heat removes one of its molecules, or takes one over the top of a scission on a metal (other than a β hydrogen's), within a second, which may only thin it, and the precursor then has no rate. Nor has it where a form that wouldn't last crosses such a top, or loses one of two fragments other than H, sooner than it returns to the gas. Otherwise, where no form stays the surface is taken to be clean, though a few molecules may still break there, and where only another form does, whose layer wasn't calculated, the precursor has no rate. A layer is full by our own cut-off on what a further molecule gains, and a missing molecule's site is as it was before the inhibitor came. Further bonds, cross-links and reactions of a molecule's leftover ligands are left out, and only a few sorts of loss were searched. A form that has given off a by-product is assumed not to return, though on a hydroxylated oxide it might, by taking a neighbouring OH's proton.", "the_inhibitor's_fate": {"Ru(0001)": {"note": "These leave out its decomposition, which has no calculated rate.", "r²SCAN+rVV10": ["stays unless it decomposes", "stays unless it decomposes", "stays unless it decomposes"], "rev-vdW-DF2": ["stays unless it decomposes", "stays unless it decomposes", "stays unless it decomposes"], "optB88-vdW": ["stays unless it decomposes", "stays unless it decomposes", "stays unless it decomposes"]}, "SiOCH": {"r²SCAN+rVV10": ["reacts too slowly to stay", "reacts too slowly to stay", "reacts too slowly to stay"], "rev-vdW-DF2": ["reacts too slowly to stay", "reacts too slowly to stay", "reacts too slowly to stay"], "optB88-vdW": ["reacts too slowly to stay", "reacts too slowly to stay", "reacts too slowly to stay"], "HSE06-D3(BJ)": ["reacts too slowly to stay", "reacts too slowly to stay", "reacts too slowly to stay"], "ωB97M-V": ["reacts too slowly to stay", "reacts too slowly to stay", "reacts too slowly to stay"]}}, "log10_of_the_precursor's_uptake_on_Ru(0001)_over_that_on_SiOCH": {"without the inhibitor": {"r²SCAN+rVV10": ["18.8 to 22.8", 18.6, 15.6], "rev-vdW-DF2": ["19.1 to 22.0", 17.8, 15.0], "optB88-vdW": ["14.4 to 18.1", 14.7, 12.4], "spread": [4.7, 3.9, 3.2]}}, "at_250_C": {"the inhibitor": "By r²SCAN+rVV10, on Ru(0001) the inhibitor stays unless it decomposes, and on SiOCH it reacts too slowly to stay. On Ru(0001) one more molecule would still lower the free energy, by about 0.1 eV, so a real layer may be denser, and may block better. On Ru(0001) no rate is given for the layer's loss by heat. The film's own surface is like Ru(0001), so in this model further doses of the inhibitor would fare on the film as they do there.", "without the inhibitor": "By r²SCAN+rVV10, on Ru(0001) the precursor binds by 3.2 eV and stays, and is assumed to be taken up at every collision, which is an upper limit, as any barrier on its way in is left out. On Ru(0001) its bound state already has a bond far longer than in the gas, and so is partly reacted. On SiOCH the precursor is taken up by reacting (O–H* + Ru(EtCp)₂ → O–Ru(EtCp)* + EtCpH), at under 10^-10 s⁻¹. On SiOCH part of that reaction's way has no calculated top, so the rate may be too high. Its calculated uptake is at least tenfold faster on Ru(0001) by all 3 methods."}}, "run_times": {"about": "Measured hours of all the calculations that this pair draws on, most of which other records share. A card is a GPU.", "programs": ["dft", "dft", "PET-MAD-S 1.6.0", "simple-dftd3 1.7"], "r²SCAN+rVV10": {"core_hours": 1823.22, "card_hours": 1.9}, "rev-vdW-DF2": {"core_hours": 151.77}, "optB88-vdW": {"core_hours": 152.47}, "HSE06-D3(BJ)": {"core_hours": 0.17, "card_hours": 0.06}, "ωB97M-V": {"core_hours": 0.42, "card_hours": 0.14}, "searches, and other runs": {"core_hours": 418.17, "card_hours": 0.15}}}